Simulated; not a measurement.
{"material": "amorphous Ga₁₂Te₈₈", "nominal_atomic_percent": {"Ga": 12.0, "Te": 88.0}, "how_its_cells_were_made": "A learned potential (a NEP) cooled 6 melts of about 100 atoms (starting temperature 1200 K) at 0.7 K/ps, under 0.3 GPa, and another, PET-MAD, annealed them. VASP, in r²SCAN+rVV10 without spin, then relaxed each glass's atoms and volume at 0 K. The melts were cooled under a load, which was chosen to bring six trial glasses near their measured densities. So fast a quench leaves more disorder than a real glass has, and the composition may really crystallise or unmix.", "cell": "Number 3 of 6. One cell's values scatter about the glass's.", "atoms_in_the_cell": {"Ga": 12, "Te": 88}, "structure": {"method": "A learned potential's quench, last relaxed in r²SCAN+rVV10 by our DFT code.", "cubic_cell_side_angstrom": 15.207, "positions_angstrom": {"Ga": [[12.31, 11.48, 8.9], [15.18, 1.6, 10.1], [11.33, 5.29, 9.33], [6.73, 6.96, 2.25], [2.65, 11.02, 3.9], [7.52, 14.52, 14.83], [13.0, 8.52, 10.9], [9.92, 8.55, 8.54], [7.12, 14.71, 8.03], [11.28, 1.64, 10.82], [10.24, 2.35, 14.78], [13.08, 2.08, 2.14]], "Te": [[1.74, 7.43, 11.19], [11.95, 9.47, 7.09], [1.64, 5.7, 7.64], [5.83, 13.68, 10.08], [13.98, 12.65, 14.82], [6.55, 5.26, 0.15], [5.73, 2.36, 10.65], [5.89, 3.2, 3.58], [11.6, 0.41, 0.68], [3.28, 13.29, 8.96], [11.58, 2.85, 8.55], [0.59, 1.3, 7.58], [7.63, 0.27, 2.11], [15.02, 3.81, 6.64], [3.69, 5.77, 0.21], [6.84, 5.72, 4.51], [1.57, 8.8, 4.82], [4.52, 10.73, 7.46], [6.96, 6.33, 9.51], [8.08, 10.38, 7.91], [1.89, 1.28, 3.66], [9.21, 6.13, 7.77], [3.7, 0.11, 6.94], [11.82, 3.25, 12.85], [9.72, 14.29, 8.46], [3.75, 5.88, 5.81], [8.8, 8.46, 1.83], [5.92, 14.0, 5.84], [13.78, 6.47, 5.0], [0.44, 8.92, 1.82], [6.05, 9.7, 14.93], [3.41, 11.23, 11.86], [13.3, 7.0, 8.75], [13.04, 8.82, 2.82], [1.53, 9.49, 12.99], [8.64, 2.47, 5.32], [10.6, 5.7, 11.86], [10.33, 8.77, 11.11], [4.67, 3.32, 6.78], [10.44, 12.1, 2.24], [13.3, 15.02, 10.88], [14.73, 12.84, 2.37], [7.43, 2.23, 7.95], [4.36, 8.15, 2.07], [11.48, 7.63, 14.46], [9.25, 12.61, 14.44], [13.15, 13.64, 7.62], [5.27, 10.46, 3.71], [5.18, 12.18, 1.37], [5.03, 14.07, 14.1], [13.88, 7.38, 13.1], [1.36, 14.11, 13.0], [12.21, 10.04, 0.44], [12.34, 12.77, 4.36], [0.44, 5.03, 3.45], [2.35, 11.88, 1.36], [1.35, 13.05, 5.05], [8.98, 0.39, 11.1], [10.01, 7.99, 4.28], [7.67, 4.38, 11.33], [0.3, 12.0, 7.48], [9.85, 4.12, 1.41], [5.21, 9.34, 10.78], [4.18, 1.22, 0.25], [3.66, 3.77, 9.43], [12.56, 4.52, 1.35], [4.74, 0.29, 2.84], [3.27, 3.66, 2.29], [10.0, 11.98, 10.05], [2.99, 3.03, 12.85], [14.9, 4.1, 10.75], [7.44, 11.12, 12.93], [2.36, 0.75, 11.21], [0.32, 3.6, 13.39], [8.23, 13.17, 3.55], [0.56, 6.28, 0.92], [14.17, 10.82, 10.54], [12.9, 1.74, 4.73], [11.21, 5.47, 4.78], [10.01, 11.25, 5.84], [14.09, 0.15, 13.95], [10.51, 0.35, 4.88], [0.38, 1.52, 1.29], [6.27, 8.51, 6.76], [2.18, 9.35, 7.58], [7.25, 7.33, 13.63], [8.02, 1.62, 13.63], [4.46, 7.07, 12.12]]}}, "density": {"method": "The volume that VASP's r²SCAN+rVV10 gave after the learned potential's quench.", "known_error": "It was about 4% under the measured density in 32 chalcogenide glasses and films.", "g_per_cm3": 5.7}, "thermal_conductivity": {"method": "Calculated by the harmonic theory of Allen and Feldman, in r²SCAN+rVV10 without spin, by our plane-wave PAW DFT code. That relaxed the cell's atoms again at its volume, to 0.003 eV/Å, and found its force constants by perturbation theory, at 420 eV and Γ. They were interpolated to 4×4×4 wavevectors. The long-ranged forces of the Born charges are left out in this cell, where the filled and empty levels at that k-point, which may be a defect's, lie within 0.5 eV, and the levels there are smeared by 0.05 eV. A mode's diffusivity sums its couplings to the others by the heat flux, and we gave that sum's delta function a Gaussian's standard deviation of 0.26 meV, which is four spacings of the lower half of the modes. The modes have Bose–Einstein statistics, and the structure is frozen at every temperature. Anharmonicity, the long free paths of sound waves, any electrons' heat and a film's interfaces are left out.", "known_error": "It usually reads low, and it failed its check on changes. For about 35 chalcogenide glasses and films at room temperature, it gave a median of about 0.75 of the measured value, and 0.6 to 1.15 for eight in ten. Most bulk selenides read about 0.7, as did Ge₂Sb₂Te₅, the best-measured film, while one laboratory's films and two Te-rich glasses mostly read high. It followed the changes among bulk Ge–Ga–Se glasses, but among like tellurides it did worse than assuming none. Other temperatures are unchecked, and many such glasses soften or crystallise below 600 K.", "at_300_k_w_per_m_k": 0.134, "along_x_y_and_z_at_300_k_w_per_m_k": [0.142, 0.135, 0.126], "by_temperature_w_per_m_k": {"100 K": 0.128, "150 K": 0.132, "200 K": 0.133, "250 K": 0.134, "300 K": 0.134, "400 K": 0.135, "500 K": 0.135, "600 K": 0.135}}, "run_times": ["r²SCAN+rVV10 relaxation, perturbation theory and Allen–Feldman sums in our DFT code (100 atoms): 5,504 s on 16 vCPUs (AMD EPYC)."]}